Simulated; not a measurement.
{"formula": "BaMoO3", "space_group": "Cm", "property": "relaxed structure and formation energy", "method": {"name": "r²SCAN+U (U = 2.7 eV on Mo)", "program": "our DFT code", "known_error": "On oxides and halides with a U in our tests, it missed measured formation enthalpies by 0.03 eV per atom and volumes by 1% on average. Its competing phases and elements may have used one too. Put on one zero, their energies agreed within 0.13 meV per atom in nine of ten, but about one magnetic run in fifty ended in another state."}, "notes": ["A learned potential took the relaxation's first steps, and DFT finished it. No distortion of lower symmetry was looked for, except any that an order of spins or orbitals brings, so the crystal may be unstable against one.", "The hull is built from a list of measured and predicted phases of these elements, in the same method. Most of those were relaxed by a learned potential and then loosely by DFT, which in a few left the potential's cell as it was.", "The energies of the metals with a U, and of O₂, F₂ and Cl₂, each have a shift that is fitted to measured formation enthalpies.", "A label such as Ba1 counts that element's sites, in the structure's order.", "The formation energy is relative to bcc Ba, Mo's fitted energy and O₂'s fitted energy.", "In r²SCAN+U, our DFT code puts Mo₂O₃, of which our lists have no measured sample, 0.2 eV per Mo below a mixture of Mo and MoO₂, with the metal at its fitted energy. VASP, whose U acts on other orbitals, puts it 0.1 eV above. So the energy of a reaction in which trivalent Mo changes its valence is unsure by a few tenths of an eV per Mo, which can bear on the energy above the hull.", "Its gap is called direct or indirect in the zone of the magnetic cell, which is twice as large as the crystal's primitive cell and folds its bands.", "The gap in r²SCAN+U may be too narrow, but a U on Mo or W can also open a gap in a crystal that is really a metal.", "r²SCAN+U can choose the wrong magnetic order, or give one to a crystal that really has none.", "With a U, an order of the d orbitals can distort a crystal far more than it really does."], "caution": "Some of these results are doubtful; see the notes after them.", "values": {"formation_energy_eV_per_atom": -2.535, "energy_above_hull_meV_per_atom": 107, "band_gap_eV": 0.86, "gap_is_direct": false, "least_direct_gap_eV": 1.01, "density_g_per_cm3": 6.41, "volume_Å3_per_atom": 14.56, "magnetic_order": "antiferromagnetic", "kind_of_order_is_decided_in_this_method": true, "net_moment_μB_per_formula_unit": 0.0, "dimensions_of_bonding": 3, "is_polar": true, "nearest_neighbours_Å": {"Mo–O": 1.97, "Ba–O": 2.88}, "neighbours": {"Ba1, Ba2 and Ba3": "12 O at 2.88 to 3.18 Å", "Mo1 and Mo3": "6 O at 1.97 to 2.10 Å and 1 Mo at 2.55 to 2.59 Å [MoO₆ octahedron, angles 82 to 96°]", "Mo2": "6 O at 2.01 to 2.09 Å and 2 Mo at 2.55 and 2.59 Å [MoO₆ octahedron, angles 84 to 94°]", "O1, O3, O4 and O5": "2 Mo at 2.01 to 2.10 Å (76 to 78° apart) and 4 Ba at 2.88 to 3.02 Å", "O2 and O6": "2 Mo at 1.97 to 2.09 Å (177 to 179° apart) and 4 Ba at 2.95 to 3.18 Å"}, "shortest_distances_of_other_pairs_Å": {"Ba–Mo": 3.53, "Ba–Ba": 3.94}, "lowest_mixture_of_other_formulas": [{"formula": "Ba4Mo3O10", "space_group": "Cmmm", "share_of_atoms": 0.756, "formation_energy_eV_per_atom": -2.675, "structure_is_from": "Alexandria"}, {"formula": "BaMoO4", "space_group": "I4_1/a", "share_of_atoms": 0.133, "formation_energy_eV_per_atom": -2.666, "structure_is_from": "the Materials Project"}, {"formula": "Mo2O3", "space_group": "R-3c", "share_of_atoms": 0.111, "formation_energy_eV_per_atom": -1.926, "structure_is_by_analogy": true}], "energy_above_that_mixture_meV_per_atom": 56}, "measured": ["Measured on BaMoO3 (perovskite type, Pm-3m): density 7.079 g/cm³ (X-ray cell volume).", "Measured on BaMoO3 (Pm-3m): formation enthalpy -289 kcal/mol, or -2.506 eV/atom (298 K).", "Measured on BaMoO3 (cubic perovskite, Pm-3m): formation enthalpy -1228 kJ/mol (powder, 298.15 K, oxygen bomb calorimetry).", "Measured on BaMoO3 (Pm-3m): formation enthalpy -1227 kJ/mol (give or take 0.031, at 298 K, by bomb calorimetry and emf)."], "structure": {"cell": {"a": 10.257, "b": 5.889, "c": 8.019, "beta": 115.58}, "sites": [["Ba", "2a", 0, 0, 0], ["Ba", "2a", 0.2111, 0, 0.6348], ["Ba", "2a", 0.429, 0, 0.2773], ["Mo", "2a", 0.592, 0, 0.7829], ["Mo", "2a", 0.7151, 0, 0.1356], ["Mo", "2a", 0.8324, 0, 0.4936], ["O", "2a", 0.4947, 0, 0.9573], ["O", "2a", 0.7038, 0, 0.6361], ["O", "2a", 0.9329, 0, 0.3142], ["O", "4b", 0.1905, 0.2698, 0.3091], ["O", "4b", 0.234, 0.2636, 0.9662], ["O", "4b", 0.4606, 0.2539, 0.6392]], "relaxed_in": "r²SCAN+U (U = 2.7 eV on Mo)", "before_relaxation": {"source": "a calculated one from the Open Quantum Materials Database", "space_group": "R-3m", "cell": {"a": 5.833, "c": 21.619}, "sites": [["Ba", "3a", 0, 0, 0], ["Ba", "6c", 0, 0, 0.2125], ["Mo", "3b", 0, 0, 0.5], ["Mo", "6c", 0, 0, 0.3805], ["O", "9e", 0.5, 0, 0], ["O", "18h", 0.1599, 0.8401, 0.5577]]}}, "notes_on_the_results": {"notes": ["The crystal's relaxation began in space group R-3m with 15 atoms in the primitive cell, and didn't keep that symmetry.", "Through their 12 O, Ba1 and Ba3 each share faces with 7 Ba and 7 Mo, and corners with 9 Ba and 3 Mo. Through its 12 O, Ba2 shares faces with 8 Ba and 6 Mo, and corners with 6 Ba and 6 Mo. Through their 6 O, Mo1 and Mo3 each share faces with 7 Ba and 1 Mo, and corners with 3 Ba and 3 Mo (Mo–O–Mo 177 to 179°). Through its 6 O, Mo2 shares faces with 6 Ba and 2 Mo, and corners with 6 Ba.", "The crystal lies 107 meV per atom above another structure of this formula, one built by analogy with a form of SrMoO₃, in space group P4/mmm. That structure has a formation energy of −2.641 eV per atom and 13.6 Å³ per atom, and is listed with 10 atoms in its primitive cell. On its own mesh of k-points, that structure's gap is 0.9 eV in r²SCAN+U (a full calculation may find another magnetic order, and a gap that differs by about 1 eV).", "Another structure of this formula, one from the Materials Project in space group P4/mmm, lies 87 meV per atom below the crystal.", "Occupations of the d shells' natural orbitals, out of 1 for each spin, with U = 2.7 eV on Mo: Mo2, majority 0.98, 0.84, 0.37, 0.35, 0.29 and minority 0.36, 0.34 × 2, 0.24, 0.19; Mo3, majority 0.95, 0.91, 0.40, 0.36, 0.33 and minority 0.33, 0.31, 0.27, 0.21, 0.18; Mo1, majority 0.93, 0.88, 0.36, 0.35, 0.34 and minority 0.33, 0.32, 0.29, 0.26, 0.18.", "The electrons with a U may settle in several states, and this is the lowest that a search found in this cell. The orbitals with a U have less symmetry than the starting structure, and the atoms were free to follow.", "A U works against bonds between atoms of Mo or W, and favours moments in their place: in our tests with r²SCAN, it removed the pairs of MoO₂'s measured structure, and took the real La₂Mo₂O₇ from 9 to 67 meV per atom above the hull. This crystal has such bonds, so its energy above the hull is probably too high. Here such atoms have moments and lie near enough to bond, so those moments, the structure and any gap may be false."]}, "run_times": {"relaxation_and_ground_state": ["The learned potential PET-MAD, first guess at the structure, which DFT may not use (15 atoms): 11 s on 4 vCPUs (Intel Xeon).", "Our DFT code, r²SCAN+U single point, 9 runs: from 15 s to 90 s (both of those: 15 atoms, 50 k-points, spin-polarised) on 4 vCPUs (AMD EPYC), summing to 5.6 min.", "Our DFT code, r²SCAN+U single point, 24 runs (spin-polarised): from 13 s (15 atoms, 100 k-points, light settings) to 2.2 min (30 atoms, 48 k-points, light settings) on 16 vCPUs (AMD EPYC), summing to 13 min.", "Our DFT code, r²SCAN+U search for the lowest filling of the orbitals, 3 runs (spin-polarised, light settings): from 32 s (30 atoms, 9 k-points) to 6.2 min (15 atoms, 16 k-points) on 4 vCPUs (AMD EPYC), summing to 8.0 min.", "Our DFT code, r²SCAN+U relaxation, 8 runs (spin-polarised): from 26 s (15 atoms, 96 k-points, 7 steps) to 5.2 min (30 atoms, 96 k-points, 12 steps) on 16 vCPUs (AMD EPYC), summing to 13 min.", "Our DFT code, r²SCAN+U single point, 4 runs (spin-polarised, light settings): from 30 s to 2.6 min (both of those: 15 atoms, 100 k-points) on 16 vCPUs (AMD EPYC), summing to 5.2 min.", "Our DFT code, r²SCAN+U relaxation, with its SCF unconverged (15 atoms, 200 k-points, spin-polarised, 7 steps): 8.2 min on 16 vCPUs (AMD EPYC).", "Our DFT code, r²SCAN+U relaxation (15 atoms, 200 k-points, spin-polarised, 25 steps): 39 min on 16 vCPUs (AMD EPYC).", "Our DFT code, r²SCAN+U single point with band energies, 2 runs (30 atoms, 108 k-points, spin-polarised): 54 s (bands at 30 k-points) and 89 s (bands at 87 k-points) on 16 vCPUs (AMD EPYC).", "Together these used 22 vCPU-hours."]}}